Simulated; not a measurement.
{"title": "Infrared bands before and after a step. Si₂H₆(g) → SiH₃* + SiH₃*, at two bonded surface atoms (bare Ge and bare Ge) on otherwise H-covered Si(110)", "sort": "dissociative adsorption", "process": "epitaxy on Si from the vapour, or its doping, pretreatment or contamination", "equation": "Si₂H₆(g) → SiH₃* + SiH₃*", "surface": "H-covered Si(110): unreconstructed. Each dangling bond bears H, except at the reacting site. The site is two bonded surface atoms (Ge and Ge), which are bare. What it costs to uncover a site isn't counted. In the equation, * marks a group on the surface.", "molecules": ["disilane"], "series": [{"series": "dissociative adsorption, as the site's atoms change (reaction: Si₂H₆(g) → SiH₃* + SiH₃*; crystal: Si; face: (110); cover of the other sites: H; site: two bonded surface atoms)", "what_changes": "the site's atoms", "here": "at two bonded surface atoms (bare Ge and bare Ge)"}, {"series": "dissociative adsorption, as the face changes (reaction: Si₂H₆(g) → SiH₃* + SiH₃*; crystal: Si; cover of the other sites: H; site's atoms: Ge and Ge)", "what_changes": "the face", "here": "(110), at two bonded surface atoms (bare Ge and bare Ge)"}, {"series": "dissociative adsorption, as the reaction changes (crystal: Si; face: (110); cover of the other sites: H; at two bonded surface atoms (bare Ge and bare Ge))", "what_changes": "the reaction", "here": "Si₂H₆(g) → SiH₃* + SiH₃*"}], "method": {"structures": "The slab has 5 atomic layers, and was built at the bulk's r²SCAN+rVV10 lattice constants. Its lowest layer is held, as is the underside's ending of H. The top's reconstruction and cover were chosen, and weren't tested against others. A learned potential (or in a few steps a rule) proposed the step's product, and r²SCAN+rVV10 in our DFT code relaxed it and the surface before the step. Lower forms may exist. The periodic cell is 11.53 by 10.87 Å at 90°, with about 10 Å of vacuum along z. For this record each method relaxed all but the 24 held atoms again, in that same cell, by our quasi-Newton optimiser on VASP's forces, to 0.015 eV/Å unless a doubt says otherwise.", "dft": "Plane-wave PAW DFT in VASP 6.6.1, with a cutoff of 520 eV, a 2×2 mesh of k-points shifted from Γ by 0.5 and 0.5 of a step, Gaussian smearing of 0.02 eV, a dipole correction, and no spin unless a note says so. A value is r²SCAN+rVV10's unless it names another method.", "vibrations": "Each method's force constants are from central differences of its forces, at ±0.03 Å, or ±0.015 Å for an H on C, N, O, F or another H. Only the atoms whose positions are listed move: the added and the reacting groups, some other groups whose bond to H the step stretches, shortens or turns, and some of the atoms that hold them. The others are held in place, and atoms that a translation of the slab relates share their constants.", "bands": "A band gathers nearby modes with one assignment, and gives their summed intensity and their mean wavenumber, weighted by the intensities of r²SCAN+rVV10's modes. Another method's modes, and those with every moving H replaced by D, are matched by overlap, and left out where that is poor. Modes under 300 cm⁻¹ aren't given, nor the slab's own, nor most that are dark because like groups move out of phase. A band's coupling is the kinetic energy that the held neighbours would have as free masses, as a share of its own. It's stated from 4%, where the band is less sure, and the band is left out from 8%, or from 30% for a ligand's own motion. Some that are given still lie among the slab's own phonons, and would mix with them.", "assignments": "Our code makes the assignments, by each bond's share of the potential energy and the bends' kinetic energies. Shares are rough for bends, and for bonds in a ring or a bridge, so a name with a share under half is unsure too. “On” lists a group's bonded neighbours, and a dash says nothing of a bond's order. Symmetric and antisymmetric compare a bridge's bonds to like atoms, and otherwise the like bonds of the atom that is named first. A force constant is the Cartesian one between the bond's two atoms, along the bond, and not a valence one.", "intensities": "An intensity is the usual double-harmonic one, per mole of cells, for only the named directions of the field. The normal one is from the slope of the whole cell's dipole, so it includes the slab's screening, and is that for a field in the vacuum. That slope is found from the forces in fields of ±0.1 V/Å. The in-plane one sums both directions, from PBEsol's Born charges by perturbation theory, with no dipole correction. These are rough on so few k-points, and what their sum misses zero by is taken off the slab's own heavy atoms. ", "anharmonicity": "“With anharmonicity” is an estimate for stretches of H, which takes each bond as a Morse oscillator whose exponent is from DFT's forces at ±0.06 Å, with one exponent for all of a carbon's H. It's rough for hydrogen-bonded groups."}, "known_errors": ["Against 31 measured bands of groups on semiconductors, r²SCAN+rVV10's wavenumbers (with anharmonicity for stretches of H, and otherwise harmonic) are a median 0.6% off, or 12 cm⁻¹, with 12 too high. 30 are within 6%, and the worst is 7% off. Of 23 differences of 20 cm⁻¹ or more between like bands, 23 have the right sign, and their median error is 30%. That passed our marks, which were a median of 2.5%, nine in ten within 6%, four signs in five, and differences to 50%.", "Intensities weren't checked on surfaces. In 21 measured bands of 8 small gases, r²SCAN+rVV10's are a median 18% off, and lie between 0.7 and 1.6 times the measured ones, which are themselves unsure by 10 to 20%.", "On 10 structures, letting one more shell of atoms move moved the bands above 1200 cm⁻¹ by a median of under 0.1% (at most 0.9%), and moved or split the lower ones by a median 0.7% (at most 7.4%). The former's intensities of over 10 km/mol changed by a median of under 1% (at most 87%).", "On 10 structures, a cutoff of 800 eV with finer grids (or on a metal a finer k-mesh and semicore shells) moved the bands above 1200 cm⁻¹ by a median 0.4% (at most 0.9%), and moved or split the lower ones by a median 0.2% (at most 2.1%). The former's intensities of over 10 km/mol changed by a median 3% (at most 25%).", "Wavenumbers are unscaled, and are for this one structure at rest, with its periodic images moving in phase. Overtones, Fermi resonances, line widths, temperature, other conformers and sites, and coupling to groups that are held are all left out."], "before_the_step": {"moving_atoms": "Si₂H₂", "modes_given": "6 of 12", "bands": [{"assignment": "Si–H stretch of SiH on three Si", "at": "Si8 Si9", "modes": 2, "harmonic_per_cm": {"r²SCAN+rVV10": 2141, "rev-vdW-DF2": 2063, "PBEsol": 2078}, "with_anharmonicity_per_cm": 2061, "harmonic_with_D_per_cm": 1539, "normal_intensity_km_per_mol": {"r²SCAN+rVV10": 21, "rev-vdW-DF2": 20, "PBEsol": 16}, "bond_Å": {"r²SCAN+rVV10": 1.496, "rev-vdW-DF2": 1.509, "PBEsol": 1.51}, "force_constant_eV_per_Å2": 15.7}, {"assignment": "bend of SiH on three Si", "at": "Si8 Si9", "modes": 4, "harmonic_per_cm": {"r²SCAN+rVV10": 625, "rev-vdW-DF2": 603, "PBEsol": 590}, "range_per_cm": [617, 635], "harmonic_with_D_per_cm": 468}], "agreement": "rev-vdW-DF2's wavenumbers lie a mean 3.6% below r²SCAN+rVV10's. PBEsol's wavenumbers lie a mean 4.3% below r²SCAN+rVV10's.", "positions_Å": "Si8 3.84 6.80 13.62; Si9 7.69 6.80 13.62; H78 3.85 5.91 14.82; H79 7.68 5.91 14.82"}, "after_the_step": {"moving_atoms": "Ge₂Si₄H₈", "modes_given": "24 of 42", "bands": [{"assignment": "Si–H stretch of SiH₃ on Ge", "at": "Si83 Si84", "modes": 2, "harmonic_per_cm": {"r²SCAN+rVV10": 2245, "rev-vdW-DF2": 2176, "PBEsol": 2166}, "with_anharmonicity_per_cm": 2169, "harmonic_with_D_per_cm": 1619, "normal_intensity_km_per_mol": {"r²SCAN+rVV10": 0.2, "rev-vdW-DF2": 0.1, "PBEsol": 0.3}, "bond_Å": {"r²SCAN+rVV10": 1.479, "rev-vdW-DF2": 1.49, "PBEsol": 1.496}, "force_constant_eV_per_Å2": 17.1}, {"assignment": "antisymmetric Si–H stretch of SiH₃ on Ge", "at": "Si83 Si84", "modes": 2, "harmonic_per_cm": {"r²SCAN+rVV10": 2206, "rev-vdW-DF2": 2136, "PBEsol": 2139}, "with_anharmonicity_per_cm": 2129, "harmonic_with_D_per_cm": 1593, "bond_Å": {"r²SCAN+rVV10": 1.486, "rev-vdW-DF2": 1.498, "PBEsol": 1.501}, "force_constant_eV_per_Å2": 16.5}, {"assignment": "symmetric Si–H stretch of SiH₃ on Ge", "at": "Si83 Si84", "modes": 2, "harmonic_per_cm": {"r²SCAN+rVV10": 2193, "rev-vdW-DF2": 2122, "PBEsol": 2121}, "range_per_cm": [2189, 2195], "by_field_per_cm": {"normal": 2195, "in_plane": 2189}, "with_anharmonicity_per_cm": 2115, "harmonic_with_D_per_cm": 1563, "bond_Å": {"r²SCAN+rVV10": 1.486, "rev-vdW-DF2": 1.498, "PBEsol": 1.501}, "force_constant_eV_per_Å2": 16.5}, {"assignment": "Si–H stretch of SiH on three Si", "at": "Si8 Si9", "modes": 2, "harmonic_per_cm": {"r²SCAN+rVV10": 2161, "rev-vdW-DF2": 2088, "PBEsol": 2088}, "range_per_cm": [2158, 2163], "with_anharmonicity_per_cm": 2082, "harmonic_with_D_per_cm": 1554, "bond_Å": {"r²SCAN+rVV10": 1.492, "rev-vdW-DF2": 1.505, "PBEsol": 1.508}, "force_constant_eV_per_Å2": 15.9}, {"assignment": "antisymmetric deformation of SiH₃ on Ge", "at": "Si83 Si84", "modes": 4, "harmonic_per_cm": {"r²SCAN+rVV10": 935, "rev-vdW-DF2": 902, "PBEsol": 878}, "range_per_cm": [929, 950], "harmonic_with_D_per_cm": 670}, {"assignment": "umbrella of SiH₃ on Ge", "at": "Si83 Si84", "modes": 2, "harmonic_per_cm": {"r²SCAN+rVV10": 860, "rev-vdW-DF2": 829, "PBEsol": 802}, "range_per_cm": [852, 874], "by_field_per_cm": {"normal": 874, "in_plane": 852}, "harmonic_with_D_per_cm": 635}, {"assignment": "bend of SiH on three Si", "at": "Si8 Si9", "modes": 2, "harmonic_per_cm": {"r²SCAN+rVV10": 654, "rev-vdW-DF2": 631, "PBEsol": 607}, "range_per_cm": [654, 659], "harmonic_with_D_per_cm": 481, "normal_intensity_km_per_mol": {"r²SCAN+rVV10": 0.0, "rev-vdW-DF2": 0.0, "PBEsol": 0.0}}, {"assignment": "bend of SiH on three Si", "at": "Si8 Si9", "modes": 2, "harmonic_per_cm": {"r²SCAN+rVV10": 615, "rev-vdW-DF2": 591, "PBEsol": 578}, "range_per_cm": [608, 615], "harmonic_with_D_per_cm": 463, "normal_intensity_km_per_mol": {"r²SCAN+rVV10": 1.2, "rev-vdW-DF2": 1.1, "PBEsol": 0.8}}, {"assignment": "rock of SiH₃ on Ge", "at": "Si83 Si84", "modes": 4, "harmonic_per_cm": {"r²SCAN+rVV10": 515, "rev-vdW-DF2": 491, "PBEsol": 476}, "range_per_cm": [501, 528], "harmonic_with_D_per_cm": 383}, {"assignment": "Ge–Si stretch of SiH₃ on Ge", "at": "Si83 Si84", "modes": 2, "harmonic_per_cm": {"r²SCAN+rVV10": 337, "rev-vdW-DF2": 324, "PBEsol": 332}, "harmonic_with_D_per_cm": 325, "normal_intensity_km_per_mol": {"r²SCAN+rVV10": 0.0, "rev-vdW-DF2": 0.0, "PBEsol": 0.0}, "in_plane_intensity_km_per_mol": {"PBEsol": 1.7}, "bond_Å": {"r²SCAN+rVV10": 2.394, "rev-vdW-DF2": 2.411, "PBEsol": 2.393}, "force_constant_eV_per_Å2": 7.9}], "positions_Å": "Ge2 3.83 1.32 13.70; Ge5 5.79 2.76 13.70; Si8 3.82 6.83 13.64; Si9 7.72 6.80 13.60; H78 3.75 5.95 14.84; H79 7.81 5.92 14.80; Si83 5.75 3.79 15.86; Si84 3.87 0.30 15.87; H85 5.16 0.66 16.51; H86 2.76 0.87 16.67; H87 3.74 -1.18 15.87; H88 6.88 3.25 16.66; H89 5.83 5.27 15.85; H90 4.47 3.40 16.52"}, "difference_spectrum": {"about": "r²SCAN+rVV10's harmonic spectrum of the moving groups alone, after the step less before, for a field along the normal, with Gaussian lines 20 cm⁻¹ wide at half height. These are its largest peaks above 1020 cm⁻¹ that come from the bands given, each as the km/mol of one line of the same height. A band that only shifts makes a loss beside a gain, though one of the two can be too low or too weak to be listed. Gases aren't included. Nor are any groups that were held, whose intensities can change by as much or more, as an adsorbate screens or turns them.", "peaks": [{"per_cm": 2195, "mostly": "symmetric Si–H stretch of SiH₃ on Ge"}, {"per_cm": 2162, "mostly": "Si–H stretch of SiH on three Si"}, {"per_cm": 2140, "loss": 20, "mostly": "Si–H stretch of SiH on three Si"}], "held_groups": "By PBEsol's forces in fields of ±0.1 V/Å, and with each bond as a local mode, the held bonds' stretches' summed normal intensity goes from 57 to 40 km/mol for 8 Si–H."}, "run_times": ["r²SCAN+rVV10 relaxation in VASP, after a rough warm-up in PBEsol, 2 runs (82 to 90 atoms): 380 to 776 s each on 32 vCPUs (AMD EPYC, Intel Xeon).", "r²SCAN+rVV10 force constants and dipole derivatives by finite differences in VASP, after a rough warm-up in PBEsol, 5 runs (82 to 90 atoms): 3,485 to 7,055 s each on 32 vCPUs (AMD EPYC).", "r²SCAN+rVV10 forces in two fields along the normal in VASP, after a rough warm-up in PBEsol, 2 runs (82 to 90 atoms): 462 to 714 s each on 32 vCPUs (AMD EPYC, Intel Xeon).", "rev-vdW-DF2 relaxation in VASP, after a rough warm-up in PBEsol, 2 runs (82 to 90 atoms): 658 to 856 s each on 16 vCPUs (AMD EPYC).", "rev-vdW-DF2 force constants and dipole derivatives by finite differences in VASP, after a rough warm-up in PBEsol, 3 runs (82 to 90 atoms): 4,011 to 9,164 s each on 16 vCPUs (AMD EPYC).", "rev-vdW-DF2 forces in two fields along the normal in VASP, after a rough warm-up in PBEsol, 2 runs (82 to 90 atoms): 529 to 681 s each on 16 vCPUs (AMD EPYC).", "PBEsol relaxation in VASP, after a rough warm-up in PBEsol, 2 runs (82 to 90 atoms): 291 to 452 s each on 16 vCPUs (AMD EPYC, Intel Xeon).", "PBEsol force constants and dipole derivatives by finite differences in VASP, after a rough warm-up in PBEsol, 3 runs (82 to 90 atoms): 1,866 to 5,872 s each on 16 vCPUs (AMD EPYC).", "PBEsol Born charges by perturbation theory in VASP, after a rough warm-up in PBEsol, 2 runs (82 to 90 atoms): 1,851 to 2,848 s each on 16 vCPUs (AMD EPYC).", "PBEsol forces in two fields along the normal in VASP, after a rough warm-up in PBEsol, 2 runs (82 to 90 atoms): 333 to 498 s each on 16 vCPUs (AMD EPYC)."]}